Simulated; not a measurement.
{"formula": "MgIn2Po4", "space_group": "I-42m", "property": "Bader charges", "method": {"name": "r²SCAN+rVV10, with Bader's analysis of the density", "program": "our DFT code", "known_error": "In our tests on over 100 crystals, our DFT code's and VASP's mean charges of an element differed by 0.01 e in the median, and by about 0.3 e at most, in perchlorates, where our DFT code's match a calculation with all the electrons."}, "notes": ["A Bader charge is not an oxidation state: in a salt it's usually smaller, and in an alloy it also counts how the atoms share the space.", "Our own script averages the atoms' charges, and gives any maximum of the density on a bond between two like atoms of a non-metal or metalloid to those atoms.", "The values leave out spin–orbit coupling.", "The remaining notes are on the crystal's structure and ground state.", "Nearly all the compounds of Po from which the hull is built are copies of like elements' compounds, so a missing competing phase is likelier than usual.", "Without spin–orbit coupling, the gap in r²SCAN+rVV10 of a compound of Pb, Bi or Po can be far wider than the real one, as it is in PbTe and Bi₂Te₃.", "With spin–orbit coupling a gap in r²SCAN+rVV10 is usually too narrow, so it needn't be nearer the real one than the gap without."], "values": {"mean_charges_e": {"Mg": 1.54, "In": 0.64, "Po": -0.71}, "mean_basin_volumes_Å3": {"Mg": 8.6, "In": 27.2, "Po": 50.2}}, "structure": {"cell": {"a": 6.422, "c": 12.789}, "sites": [["Mg", "2a", 0, 0, 0], ["In", "4d", 0, 0.5, 0.25], ["Po", "8i", 0.2214, 0.2214, 0.3905]], "relaxed_in": "r²SCAN+rVV10", "starting_structure": "a calculated one, made by putting other elements into a structure from the Materials Project or the Crystallography Open Database, with its cell estimated from like compounds, by learned potentials and a fit to DFT's volumes"}, "ground_state": {"method": "r²SCAN+rVV10", "program": "our DFT code", "energy_above_hull_meV_per_atom": 0, "magnetic_order": "none"}, "run_times": {"this_property": ["Our DFT code, r²SCAN+rVV10 single point with Bader charges (7 atoms, 147 k-points): 27 s on 4 vCPUs (AMD EPYC)."]}}